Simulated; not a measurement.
{"formula": "C9H10ClNO3", "space_group": "Cc", "property": "band gap under pressure", "method": {"name": "r²SCAN+rVV10, from cells of slightly less and more volume with the shape and atoms relaxed, at 0 K", "program": "dft", "known_error": "In our tests of r²SCAN on nine mostly stiff crystals without moments, the gap's dE/d ln V was on average 1.0 eV from the measured one and its dE/dP 7 meV per GPa, though a soft crystal's error per GPa can be many times that."}, "notes": ["Its molecules, chains or layers are only weakly bound to one another, so the modulus, and any slope per GPa, is rough.", "The remaining notes are on the crystal's structure and ground state.", "In a crystal of molecules, the gap in r²SCAN+rVV10 was typically 35 to 45% narrower than by G₀W₀ in our tests."], "caution": "Some of these results are doubtful; see the notes after them.", "structure": {"cell": {"a": 5.436, "b": 29.472, "c": 5.846, "beta": 108.9}, "sites": [["C", "4a", 0, 0.0523, 0], ["C", "4a", 0.0461, 0.1485, 0.1723], ["C", "4a", 0.0446, 0.1712, 0.9628], ["C", "4a", 0.1334, 0.0638, 0.27], ["C", "4a", 0.1876, 0.305, 0.6909], ["C", "4a", 0.188, 0.2821, 0.4827], ["C", "4a", 0.2451, 0.1123, 0.2752], ["C", "4a", 0.3658, 0.3394, 0.7858], ["C", "4a", 0.3664, 0.2942, 0.3689], ["H", "4a", 0.0297, 0.0594, 0.561], ["H", "4a", 0.049, 0.2961, 0.7815], ["H", "4a", 0.0495, 0.2551, 0.4082], ["H", "4a", 0.1447, 0.4588, 0.25], ["H", "4a", 0.1486, 0.4502, 0.547], ["H", "4a", 0.1834, 0.1619, 0.8732], ["H", "4a", 0.2763, 0.0039, 0.367], ["H", "4a", 0.3868, 0.1113, 0.1792], ["H", "4a", 0.3667, 0.3565, 0.9499], ["H", "4a", 0.3652, 0.277, 0.2045], ["O", "4a", 0.1381, 0.0496, 0.8663], ["O", "4a", 0.3463, 0.0347, 0.368], ["O", "4a", 0.4473, 0.4402, 0.8838], ["N", "4a", 0.2463, 0.4537, 0.4274], ["Cl", "4a", 0.4301, 0.1262, 0.584]], "relaxed_in": "r²SCAN+rVV10", "starting_structure": "a measured one from the Crystallography Open Database"}, "values": {"gap_slope_with_pressure_meV_per_GPa": -105, "gap_slope_with_log_volume_eV": 1.72, "least_direct_gap_slope_with_log_volume_eV": 1.4, "hydrostatic_bulk_modulus_GPa": 16.5}, "ground_state": {"method": "r²SCAN+rVV10", "program": "dft", "energy_above_hull_meV_per_atom": 227, "band_gap_eV": 4.16, "magnetic_order": "none"}, "notes_on_the_results": {"notes": ["With 2% less and more volume (steps of 0.02 in ln V), and the shape and atoms relaxed, the pressure changes by +0.36 and −0.30 GPa, which is a bulk modulus of 16.5 GPa. Each 1% of volume changes a by 0.41%, b by 0.31% and c by 0.26%, and the angles too.", "The r²SCAN+rVV10 gap changes by −35 meV when squeezed and by +34 meV when stretched, so dE/d ln V is 1.72 eV and dE/dP is −104.7 meV per GPa.", "The least direct gap changes by −28 meV when squeezed and by +28 meV when stretched, so its dE/d ln V is 1.40 eV and its dE/dP is −84.8 meV per GPa.", "In this method a strain lowers the structure's energy, so it is mechanically unstable, and these results are for it with its symmetry kept.", "The remaining notes are on the crystal's structure and ground state.", "Its volume ends 6% smaller than in the measured structure from which it began. The calculation leaves out thermal and zero-point expansion."]}, "run_times": {"this_property": ["r²SCAN+rVV10 relaxation in a fixed cell, 9 runs (48 atoms, 120 k-points): from 26 s (1 step) to 4.8 min (9 steps) on 16 vCPUs (Intel Xeon), summing to 18 min.", "r²SCAN+rVV10 single point with band energies, 3 runs (48 atoms, 30 k-points, bands at 38 k-points): 17 to 31 s each on 16 vCPUs (Intel Xeon), summing to 79 s.", "Together these used 5.1 vCPU-hours."]}}